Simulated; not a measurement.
{"formula": "C12H12BiBr3N2", "space_group": "P-1", "property": "relaxed structure and formation energy", "method": {"name": "r²SCAN+rVV10", "program": "our DFT code", "known_error": "On molecular and organic crystals with hydrogen in our tests, none with a Hubbard U, it put 14 formation energies 0.1 eV per atom below their measured enthalpies, and made volumes 5% too small, on average. Its competing phases and elements may have used any of our builds. Put on one zero, their energies agreed within 0.13 meV per atom in nine of ten, but about one magnetic run in fifty ended in another state."}, "notes": ["The values with spin–orbit coupling rest on a further run, with no atom moved. All the others leave it out. In our tests on six compounds, our DFT code and VASP differed by 0.01 eV per atom on average in the coupling's effect on the formation energy.", "The hull is built from a list of measured and predicted phases of these elements, in the same method. Most of those were relaxed by a learned potential and then loosely by DFT, which in a few left the potential's cell as it was.", "Without spin–orbit coupling, which lowers free atoms of Tl, Pb, Bi and Po, the cohesive energy is too high.", "The formation energy leaves out zero-point energy, which matters with so much hydrogen.", "An organic compound can lie far above the hull and still keep, since its bonds change only over high barriers.", "The groups are judged by their atoms' distances, and leave out bonds to metals.", "A label such as N1 counts that element's sites, in the structure's order.", "Our list of phases has no other structure of this formula, so none was compared.", "Without spin–orbit coupling, the gap in r²SCAN+rVV10 of a compound of Pb, Bi or Po can be far wider than the real one, as it is in PbTe and Bi₂Te₃.", "With spin–orbit coupling a gap in r²SCAN+rVV10 is usually too narrow, so it needn't be nearer the real one than the gap without."], "structure": {"cell": {"a": 8.874, "b": 9.494, "c": 10.401, "alpha": 69.46, "beta": 69.43, "gamma": 78.55}, "sites": [["N", "2i", 0.1137, 0.1395, 0.2051], ["N", "2i", 0.2567, 0.2337, 0.7401], ["H", "2i", 0.0208, 0.6746, 0.888], ["H", "2i", 0.1097, 0.4191, 0.6636], ["H", "2i", 0.1582, 0.5108, 0.0894], ["H", "2i", 0.2568, 0.9672, 0.3038], ["H", "2i", 0.2866, 0.5034, 0.367], ["H", "2i", 0.2942, 0.6061, 0.6233], ["H", "2i", 0.3835, 0.7652, 0.2214], ["H", "2i", 0.4135, 0.5539, 0.1022], ["H", "2i", 0.4173, 0.062, 0.8149], ["H", "2i", 0.4318, 0.348, 0.3986], ["H", "2i", 0.4485, 0.1361, 0.2862], ["H", "2i", 0.4425, 0.6021, 0.8661], ["C", "2i", 0.0857, 0.2886, 0.1478], ["C", "2i", 0.1857, 0.3907, 0.1353], ["C", "2i", 0.2226, 0.3828, 0.6891], ["C", "2i", 0.242, 0.088, 0.2531], ["C", "2i", 0.3208, 0.338, 0.1837], ["C", "2i", 0.3267, 0.4864, 0.6659], ["C", "2i", 0.3476, 0.1828, 0.2437], ["C", "2i", 0.3956, 0.1834, 0.7718], ["C", "2i", 0.4106, 0.4585, 0.3237], ["C", "2i", 0.4325, 0.4421, 0.1757], ["C", "2i", 0.4731, 0.4354, 0.6957], ["C", "2i", 0.5055, 0.2798, 0.7516], ["Bi", "2i", 0.0721, 0.046, 0.7658], ["Br", "2i", 0.029, 0.7432, 0.4505], ["Br", "2i", 0.1912, 0.83, 0.0123], ["Br", "2i", 0.3086, 0.9058, 0.5939]], "relaxed_in": "r²SCAN+rVV10", "before_relaxation": {"source": "a measured one from the Crystallography Open Database", "space_group": "P-1", "cell": {"a": 8.948, "b": 9.451, "c": 10.522, "alpha": 69.65, "beta": 70.59, "gamma": 78.48}, "sites": [["N", "2i", 0.1067, 0.1334, 0.2113], ["N", "2i", 0.2548, 0.2372, 0.7405], ["H", "2i", 0.0139, 0.6776, 0.8756], ["H", "2i", 0.1296, 0.4253, 0.6585], ["H", "2i", 0.1575, 0.4928, 0.1018], ["H", "2i", 0.2546, 0.9776, 0.3004], ["H", "2i", 0.3007, 0.4982, 0.3604], ["H", "2i", 0.3034, 0.5951, 0.6235], ["H", "2i", 0.4067, 0.7594, 0.2125], ["H", "2i", 0.4089, 0.5389, 0.1105], ["H", "2i", 0.4139, 0.0813, 0.8159], ["H", "2i", 0.4313, 0.3564, 0.3888], ["H", "2i", 0.4347, 0.1361, 0.2792], ["H", "2i", 0.4603, 0.6019, 0.8615], ["C", "2i", 0.0786, 0.2841, 0.1555], ["C", "2i", 0.181, 0.3871, 0.1417], ["C", "2i", 0.2255, 0.3878, 0.6844], ["C", "2i", 0.2356, 0.0835, 0.2575], ["C", "2i", 0.3162, 0.333, 0.1866], ["C", "2i", 0.3288, 0.4896, 0.663], ["C", "2i", 0.3436, 0.1775, 0.2464], ["C", "2i", 0.3914, 0.1874, 0.7764], ["C", "2i", 0.4104, 0.4562, 0.3214], ["C", "2i", 0.4289, 0.4381, 0.177], ["C", "2i", 0.4715, 0.4373, 0.6997], ["C", "2i", 0.4994, 0.2815, 0.7591], ["Bi", "2i", 0.0717, 0.0499, 0.7676], ["Br", "2i", 0.0305, 0.7435, 0.4446], ["Br", "2i", 0.1903, 0.8282, 0.0124], ["Br", "2i", 0.3049, 0.9162, 0.5996]]}}, "values": {"formation_energy_eV_per_atom": -0.147, "energy_above_hull_meV_per_atom": 172, "cohesive_energy_eV_per_atom": 4.72, "band_gap_eV": 3.25, "gap_is_direct": true, "least_direct_gap_eV": 3.25, "density_g_per_cm3": 2.75, "volume_Å3_per_atom": 12.76, "magnetic_order": "none", "formation_energy_with_spin_orbit_eV_per_atom": -0.134, "band_gap_with_spin_orbit_eV": 2.94, "least_direct_gap_with_spin_orbit_eV": 2.96, "covalent_groups_of_non_metals_per_formula_unit": {"C12H12N2": 1}, "dimensions_of_bonding": 1, "is_polar": false, "nearest_neighbours_Å": {"H–C": 1.08, "N–C": 1.34, "C–C": 1.38, "N–Bi": 2.52, "Bi–Br": 2.7, "H–Br": 2.9}, "neighbours": {"N1 and N2": "2 C at 1.34 Å (119° apart) and 1 Bi at 2.52 to 2.54 Å", "H1, H2, H3, H4, H5, H6, H7, H8, H9, H10, H11 and H12": "1 C at 1.08 to 1.10 Å", "C1, C3, C4 and C8": "1 H at 1.08 to 1.09 Å, 1 N at 1.34 Å and 1 C at 1.38 Å (N–C–C 122°)", "C2, C6, C7 and C12": "1 H at 1.08 Å and 2 C at 1.38 to 1.40 Å (C–C–C 120°)", "C5 and C11": "3 C at 1.39 to 1.50 Å", "C9 and C10": "2 H at 1.09 to 1.10 Å (108° apart) and 2 C at 1.50 to 1.54 Å (C–C–C 109 to 113°)", "Bi": "2 N at 2.52 and 2.54 Å and 4 Br at 2.70 to 3.04 Å", "Br1 and Br3": "1 Bi at 2.70 to 2.72 Å", "Br2": "4 H at 2.90 to 3.05 Å (bonded to other atoms) and 2 Bi at 3.03 and 3.04 Å (Bi–Br–Bi 92°)"}, "shortest_distances_of_other_pairs_Å": {"C–Bi": 3.38}, "lowest_mixture_of_other_formulas": [{"formula": "NH4Br", "space_group": "P-43m", "share_of_atoms": 0.4, "formation_energy_eV_per_atom": -0.6, "structure_is_from": "the Materials Project"}, {"formula": "C", "share_of_atoms": 0.367}, {"formula": "CH4", "space_group": "I-43m", "share_of_atoms": 0.167, "formation_energy_eV_per_atom": -0.258, "structure_is_from": "the Materials Project"}, {"formula": "BiBr3", "space_group": "C2/m", "share_of_atoms": 0.044, "formation_energy_eV_per_atom": -0.814, "structure_is_from": "the Materials Project"}, {"formula": "Bi", "share_of_atoms": 0.022}], "energy_above_that_mixture_meV_per_atom": 172}, "measured": ["Measured at 100 K: a = 8.948 Å, b = 9.451 Å, c = 10.522 Å, α = 69.65°, β = 70.59° and γ = 78.48° (Sorg et al., Dalton transactions, 2020; COD 7703799). The relaxed volume is 2.3% smaller. In the measured cell, the relaxed fractional coordinates put every atom but H within 0.13 Å of its measured place, and every H within 0.21 Å. A measured place of H is often rough, above all where it was found with X-rays, which hardly see H and put it too near the atom that it is bonded to."], "notes_on_the_results": {"notes": ["DFT reaches this structure both by itself and after a learned potential has taken the relaxation's first steps. No distortion of lower symmetry was looked for, except any that an order of spins or orbitals brings, so the crystal may be unstable against one.", "Through its 2 N and 4 Br, Bi shares an edge with 1 Bi. That count leaves out C.", "The strongest bonds, judged by their lengths, form chains, and the shortest contact between those is H–H at 2.30 Å. Between atoms other than H it is C–C at 3.42 Å.", "The formation energy is relative to N₂ molecules, H₂ molecules, graphite, rhombohedral Bi and solid Br₂.", "No moments survive from a start with parallel spins.", "The band gap is direct, at the zone-boundary point k = (0.5, 0.5, 0). Here k is in the reciprocal axes of the conventional cell."]}, "run_times": {"relaxation_and_ground_state": ["The learned potential PET-MAD, first guess at the structure, which DFT may not use (60 atoms): 41 s on 4 vCPUs (AMD EPYC).", "Our DFT code, r²SCAN+rVV10 single point, 3 runs (60 atoms, 12 k-points): from 8 s to 18 s (spin-polarised) on 16 vCPUs (AMD EPYC), summing to 38 s.", "Our DFT code, r²SCAN+rVV10 relaxation, 5 runs (60 atoms): from 12 s (12 k-points, 2 steps) to 40 s (12 k-points, 10 steps) on 16 vCPUs (AMD EPYC), summing to 2.4 min.", "Our DFT code, r²SCAN+rVV10 single point with band energies, 2 runs (60 atoms, 12 k-points): 17 s (bands at 24 k-points) and 65 s (bands at 70 k-points) on 16 vCPUs (AMD EPYC).", "Our DFT code, r²SCAN+rVV10+SOC single point with band energies, 2 runs (60 atoms, 12 k-points): 39 s (with a search for the band edges over many further k-points) and 61 s (bands at 10 k-points) on 16 vCPUs (AMD EPYC).", "Together these used 99 vCPU-minutes."]}}